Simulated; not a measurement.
{"molecule": "ZrCl2(NMe2)", "what": "The cross section and rate for the ionisation of dichloro(dimethylamido)zirconium by electrons, with its polarisability, in the gas", "formula": "C2H6Cl2NZr", "ligands": {"NMe2": "dimethylamido"}, "about": "Each species is calculated as one molecule in vacuum, in its lowest form found. Molecules are chosen to fill series, and some have never been made.", "series": ["The ions of MCl2(NMe2), in the gas", "The ions of Zr(NMe2)X2, in the gas", "The ions of ZrCl2X, in the gas", "The ions of ZrClₙ(NMe2), in the gas", "The ions of ZrCl₃₋ₙ(NMe2)ₙ, in the gas", "The ions of ZrCl2(NMe2)ₙ, in the gas"], "method": {"structure": "The lowest form found of the neutral, a doublet, from starts that the learned potential OrbMol-v2 proposed. It was relaxed in ωB97X-D3(BJ), in PySCF.", "cross_section": "The binary-encounter-Bethe (BEB) model of Kim and Rudd (Phys. Rev. A 50, 3954), a formula with no fitted constant, on the binding and kinetic energies of Hartree–Fock orbitals from PySCF 2.15.1. Those are in def2-TZVP. The level with the largest share (99%) of the orbital that ωB97X-D3(BJ)'s ion lacks is moved to ωB97M-V's vertical ionisation energy, as is any that lies above that, and the others keep Hartree–Fock's energies, which are often too deep. The rates depend strongly on those levels, so they're rougher than the peak. It's the total over all the ions that a collision gives, but leaves out excitation followed by autoionisation. Orbitals of like energies are listed together. Atoms beyond Ne have that basis uncontracted, and SBKJC core potentials, after Huo and Kim (Chem. Phys. Lett. 319, 576). Ionisation from those cores is left out.", "on_G₀W₀'s_levels": "The same sum, on ωB97X-D3(BJ)'s orbitals in that basis, with their binding energies from PySCF's G₀W₀ (density-fitted, by analytic continuation), and with no level moved. Each estimates a band of the photoelectron spectrum, without spin–orbit coupling, though beyond about 20 eV a real band often breaks up into satellites. Levels that DFT puts deeper than 40 eV only keep DFT's energies, and are marked so. A level's make-up is Löwdin's, in the free atoms' orbitals. Each spin has levels of its own, which only roughly stand for the ion's multiplets.", "dipole_and_polarisability": "ωB97M-V without its VV10 term, in PySCF, with all electrons in x2c-TZVPPall and diffuse functions. The polarisability is the electronic part alone, from the dipole in small static fields."}, "checks_against_measurements": ["On 1 measured peak cross section of a transition metal's compound, BEB on Hartree–Fock's levels is off by 0.30 Å² (2.0%), but that is too few to judge. BEB on G₀W₀'s levels is off by 9.7%.", "The rates, and the cross sections away from the peak, aren't checked.", "On 23 measured first photoelectron bands of transition metals' compounds (mostly closed shells), G₀W₀ is off by a mean of 0.25 eV (2.6%) and at most 0.7 eV, which passes the limit of 5% that was set beforehand. Their deeper levels aren't checked.", "On 16 measured polarisabilities (of hydrides, halides, three metallocenes and OsO4), ωB97M-V is off by a mean of 0.31 Å³ (3.6%), which passes the limit of 6% that was set beforehand, as do its trends. It had no case like this one, so this counts as unchecked."], "vertical_ionisation_energy_eV": {"ωB97M-V": 6.93, "PBE0-D3(BJ)": 6.9, "r²SCAN-D4": 6.87, "B2GP-PLYP-D3(BJ)": 6.84, "CCSD(T)": 6.91}, "Hartree–Fock_orbitals_[binding_eV,kinetic_eV,electrons]": [[8.4, 30.1, 1, "moved to the ionisation energy"], [10.0, 37.7, 1], [10.4, 39.8, 1], [12.3, 29.9, 2], [12.4, 22.7, 4], [12.6, 22.0, 2], [13.2, 26.0, 2], [13.5, 34.6, 2], [13.9, 24.8, 2], [14.6, 33.5, 2], [15.3, 27.7, 2], [16.9, 34.0, 2], [17.4, 26.2, 2], [17.7, 29.2, 2], [23.0, 40.7, 2], [26.4, 36.9, 2], [28.7, 15.9, 4], [32.4, 47.3, 2], [40.6, 42.0, 1], [41.8, 39.8, 2], [42.6, 40.2, 3], [69.2, 27.6, 2], [306.6, 435.9, 4], [423.3, 601.9, 2]], "BEB_cross_section_Å²": {"8 eV": 0.176, "10 eV": 0.503, "12 eV": 0.98, "15 eV": 2.87, "20 eV": 6.95, "30 eV": 12.5, "50 eV": 17.0, "70 eV": 17.9, "100 eV": 17.4, "200 eV": 13.7, "500 eV": 7.96, "1000 eV": 4.81}, "its_peak": {"eV": 72, "Å²": 17.9}, "BEB_rate_coefficient_for_Maxwellian_electrons_m³_per_s": {"kT = 2 eV": {"value": 7.4e-16, "with_the_methods'_highest_and_lowest_ionisation_energies": [7.4e-16, 7.8e-16]}, "kT = 3 eV": {"value": 4.6e-15, "with_the_methods'_highest_and_lowest_ionisation_energies": [4.6e-15, 4.7e-15]}, "kT = 5 eV": {"value": 2.6e-14, "with_the_methods'_highest_and_lowest_ionisation_energies": [2.6e-14, 2.6e-14]}, "kT = 10 eV": {"value": 1.3e-13, "with_the_methods'_highest_and_lowest_ionisation_energies": [1.3e-13, 1.3e-13]}}, "on_G₀W₀'s_levels": {"G₀W₀_levels_[binding_eV,kinetic_eV,electrons,make-up]": [[7.0, 29.2, 1, "70% Zr 4d, 25% Zr 5s"], [9.4, 39.8, 2, "62% N 2p"], [11.4, 32.0, 2, "64% Cl 3p"], [11.6, 23.1, 4, "96% Cl 3p"], [11.9, 22.3, 2, "88% Cl 3p"], [12.3, 26.4, 2, "85% Cl 3p"], [12.5, 34.0, 2, "32% Cl 3p, 24% N 2p"], [12.9, 25.5, 2, "80% Cl 3p"], [13.8, 33.7, 2, "52% C 2p, 32% H 1s"], [14.5, 28.3, 2, "59% C 2p, 37% H 1s"], [15.8, 35.3, 2, "46% C 2p, 29% N 2p"], [16.1, 26.6, 2, "52% C 2p, 25% H 1s"], [16.4, 29.4, 2, "48% C 2p, 23% H 1s"], [20.5, 41.7, 2, "32% H 1s, 22% C 2s"], [23.5, 38.2, 2, "48% C 2s, 31% H 1s"], [24.1, 16.0, 4, "90% Cl 3s"], [27.8, 48.0, 2, "41% N 2s, 26% C 2s"], [36.9, 40.4, 3, "97% Zr 4p"], [37.5, 40.3, 3, "97% Zr 4p"], [61.1, 27.8, 2, "98% Zr 4s", "DFT's"], [280.6, 435.5, 4, "99% C 1s", "DFT's"], [392.4, 601.4, 2, "100% N 1s", "DFT's"]], "BEB_cross_section_Å²": {"8 eV": 0.154, "10 eV": 0.551, "12 eV": 1.24, "15 eV": 3.89, "20 eV": 8.54, "30 eV": 14.7, "50 eV": 19.5, "70 eV": 20.3, "100 eV": 19.5, "200 eV": 15.2, "500 eV": 8.77, "1000 eV": 5.28}, "its_peak": {"eV": 70, "Å²": 20.3}, "BEB_rate_coefficient_for_Maxwellian_electrons_m³_per_s": {"kT = 2 eV": 8.8e-16, "kT = 3 eV": 5.7e-15, "kT = 5 eV": 3.2e-14, "kT = 10 eV": 1.5e-13}, "agreement": "Its first level, at 7.05 eV, is 2% above ωB97M-V's vertical ionisation energy. Its peak is 13% above that on Hartree–Fock's levels, and its rate at kT = 3 eV is 24% above theirs."}, "in_ωB97M-V": {"dipole_moment_D": 3.46, "mean_polarisability_Å³": 16.5}, "atoms_in_ωB97X-D3(BJ)_Å": "Zr 0.000 0.000 0.000; Cl -0.685 2.242 0.287; Cl -1.261 -1.940 0.474; C 2.403 -1.600 -0.952; N 1.832 -0.282 -0.721; C 2.733 0.805 -1.067; H 1.689 -2.381 -0.676; H 2.662 -1.736 -2.009; H 3.311 -1.745 -0.354; H 3.005 0.767 -2.129; H 2.259 1.772 -0.874; H 3.655 0.757 -0.474", "run_times": ["ωB97X-D3(BJ) relaxations of a neutral species, with its vibrations, and its single points in four functionals and with spin–orbit coupling, and its ions at that structure, its Hartree–Fock orbitals and its dipole in small fields, in PySCF (12 atoms): 1,423 s on 8 vCPUs (AMD EPYC).", "ωB97X-D3(BJ) single points of a neutral and its cation, with the neutral's Hartree–Fock orbitals and G0W0 levels, in PySCF (12 atoms): 259 s on 8 vCPUs (AMD EPYC)."]}